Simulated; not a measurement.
{"formula": "RbCl", "space_group": "Fm-3m", "property": "a first look at the mean thermal expansion and, from orthorhombic up, each axis's", "method": {"name": "quasi-harmonic phonons in a learned potential, starting from the crystal as relaxed in r²SCAN+rVV10", "program": "the learned potential PET-MAD", "settings": {"potential": "PET-MAD"}, "run_in": "PET-MAD", "by_quantity": ["bulk modulus: PET-MAD, Reuss's bound at 300 K, on a structure that the potential relaxed and DFT didn't", "Grüneisen parameter, linear thermal expansion: PET-MAD, quasi-harmonic to first order, on a structure that the potential relaxed and DFT didn't, at 300 K", "heat capacity: PET-MAD, quasi-harmonic to first order, at constant pressure, on a structure that the potential relaxed and DFT didn't, at 300 K"], "in_general": "The potential, not DFT, relaxes the crystal, whose phonons are calculated with it pulled and pushed. Grüneisen's relation gives the expansion, at the volume of 0 K. A potential's phonons can change erratically with strain. Which axis expands most is often wrong. The potential gives the forces and stresses. Our own scripts relax the crystal and take its compliance and force constants by finite differences, phonopy interpolates those, and the scripts sum over the modes.", "caveats": ["This first-order formula was chosen here over the full quasi-harmonic one because it matched measured expansions better, and this crystal may have been among those compared."]}, "structure": {"cell": {"a": 6.547}, "sites": [["Rb", "4a", 0, 0, 0], ["Cl", "4b", 0.5, 0.5, 0.5]], "relaxed_in": "r²SCAN+rVV10", "starting_structure": "a measured one from the Crystallography Open Database"}, "values": {"mean_linear_thermal_expansion_at_300_K_by_a_learned_potential_in_10⁻⁶/K": 32.3, "mean_linear_thermal_expansion_from_300_to_1000_K_by_a_learned_potential_in_10⁻⁶/K": null, "mean_Grüneisen_parameter_at_300_K_by_a_learned_potential": 1.38, "thermal_pressure_coefficient_at_300_K_by_a_learned_potential_in_MPa/K": 1.53, "Reuss_bulk_modulus_at_300_K_by_a_learned_potential_in_GPa": "14.3 (and 16.4 at 0 K without vibrations)", "heat_capacity_at_constant_pressure_at_300_K_by_a_learned_potential_in_J/(K·mol_of_atoms)": 25.4, "thermal_expansion_along_a_at_300_K_by_a_learned_potential_in_10⁻⁶/K": 32.3, "thermal_expansion_along_b_at_300_K_by_a_learned_potential_in_10⁻⁶/K": 32.3, "thermal_expansion_along_c_at_300_K_by_a_learned_potential_in_10⁻⁶/K": 32.3}, "notes_on_the_results": {"notes": ["Thermal expansion, quasi-harmonic to first order, in the learned potential PET-MAD, which learned r²SCAN. The potential itself relaxed the crystal, to 36.12 Å³ per atom, and every value here is for that structure, which DFT didn't relax. The phonons are on a dense mesh, with the crystal pulled and pushed a little. It leaves out electrons, spins, defects, melting and other changes of phase, and any anharmonicity beyond the modes' shift with strain.", "At 300 K the mean linear coefficient is 32.3 × 10⁻⁶/K. The mean coefficient is 27.0 at 100 K, 31.4 at 200 K, 32.6 at 400 K and 32.8 at 500 K. By 700 K its mean length has changed by over 1.7%, beyond which this first-order theory isn't trusted. At face value, and if the crystal stays solid, it gives an average of 32.8 from 300 to 1000 K, which isn't counted as a result. The modes and the stiffness are kept as at 0 K, so a real crystal's coefficient usually rises further when hot.", "At 300 K the coefficient is the mean Grüneisen parameter, 1.38, times the heat capacity, 1.12 J/(K cm³), over three times the bulk modulus, 15.8 GPa by Reuss's bound, all at the volume that zero-point motion gives at 0 K. The first two multiply to the thermal pressure coefficient, by which the pressure rises at fixed volume: 1.53 MPa/K.", "The lower half of the modes, at 63 cm⁻¹ on average and with 86% of their kinetic energy on Rb, have a Grüneisen parameter of 0.85, and add 10.1 × 10⁻⁶/K to the mean coefficient. For the upper half (126 cm⁻¹, 86% on Cl) those are 1.91 and 22.2.", "Zero-point motion changes the static crystal's volume by +0.76%, and warming to 300 K by a further +2.31%. That takes the bulk modulus from the static crystal's 16.4 GPa to 14.3. The heat capacity at 300 K is 24.5 J/(K·mol of atoms) at constant volume, and 25.4 at constant pressure."]}, "run_times": {"this_calculation": ["The learned potential PET-MAD, relaxation (2 atoms): 14 s on 4 vCPUs (AMD EPYC).", "The learned potential PET-MAD, relaxation, and quasi-harmonic phonons in supercells (2-atom unit cell): 37 s on 4 vCPUs (AMD EPYC).", "Together these used 3.4 vCPU-minutes."]}}